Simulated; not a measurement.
{"fragment": "CHNH2", "formula": "CH3N", "face": "TiSi(210)", "about": "Part of a network of reactions for the thermal atomic layer deposition of TiSi on itself. The slab was cut from the crystal at rev-vdW-DF2's lattice (a = 6.520, b = 3.632, c = 4.994 Å), and is 8.2 Å thick, with its lowest 56% of atoms held and Si outermost. In rev-vdW-DF2 it had the lowest surface energy of 38 endings of 9 low-index faces that aren't polar, each in its smallest cell, at chemical potentials midway between those of the film's equilibria with its two neighbouring solids. In rev-vdW-DF2's tests of this slab with Cl, CO and an adatom, a finer k-mesh than the energies' moved an energy of adsorption by up to 0.005 eV (0.3%), a wider cell (where the site was the same) by 0.006 eV (0.4%), and more held layers by 0.03 eV (1.6%), where the percentages are of those energies' mean size.", "method": "Plane-wave PAW DFT. rev-vdW-DF2 made the structures and vibrations, from starts that learned potentials proposed, and r²SCAN+rVV10, optB88-vdW and RPBE are single points on those structures. optB88-vdW is close kin to rev-vdW-DF2, so their agreement shows little, and RPBE has no dispersion, so it binds large fragments too weakly. A star marks what is adsorbed. Each fragment is alone in its cell on a clean face, where a film that grows is crowded and rough. Energies are electronic, with no zero-point energy unless they say so. The slab is Ti32Si32, with its lowest 36 atoms held, in a cell of 0.97 nm² by 25 Å, with a dipole correction. Its k-mesh is 2×2 shifted for structures and 3×3 shifted for energies, which are extrapolated from a Gaussian smearing of 0.2 eV. Each energy had a search for lower electronic states. rev-vdW-DF2's also tested for a magnet, and the other methods have spin only where it found one. Free molecules and solids were relaxed in rev-vdW-DF2 too, in cells and meshes of their own, and each method has one cutoff for them and the slab. Atoms count as bonded within 1.22 times the sum of their covalent radii plus 0.1 Å, and hollows of different stacking aren't told apart. Wavenumbers are with the slab held still, so by the reduced mass the stretch of a bond to one of its atoms is too low, by up to about half where that atom is much the lighter.", "search": "The learned potential PET-MAD relaxed 40 starts, which were made by docking it at random sites. It then tried 16 changes to the lowest. Another learned potential relaxed 96 more starts. DFT relaxed 3 of the proposed structures.", "known_errors": ["Against 9 binding energies of H, O and small molecules on Ru, Rh and Ir, derived from measurements, the mean absolute error was 0.33 eV (29% of the mean size) in rev-vdW-DF2, 0.49 (43%) in r²SCAN+rVV10, 0.33 (29%) in optB88-vdW and 0.29 (25%) in RPBE. In rev-vdW-DF2, all of them were too strong. RPBE's error is mostly that of NH₃ and two alkanes, which it binds too weakly or not at all. In rev-vdW-DF2, 7 differences between them of over 0.2 eV (0.61 on average) were 25% off, and 100% had the right sign. So rev-vdW-DF2 missed our pass mark (0.2 eV and 25%, with differences under 50% off and 85% right in sign). Trends between faces are barely tested. No measured case had a halogen, a precursor or a large ligand, or was on Mo or a compound.", "A random 75 early fragments were searched again, about three times as hard and from another seed. In rev-vdW-DF2 that found a state over 0.1 eV lower (3% of a mean formation energy) in 6 of them, by at most 0.8 eV. The larger ones among them had had about 50 to 65 starts on PET-MAD, where later ones have 112."], "formation_energy_eV": {"reaction": "CH4(g) + NH3(g) → CHNH2* + 2 H2(g)", "rev-vdW-DF2": 0.58, "r²SCAN+rVV10": 0.73, "optB88-vdW": 0.6, "RPBE": 1.49, "range": "0.91 eV, 107% of their mean size (0.15 eV without RPBE)", "signs": "agree"}, "in_rev-vdW-DF2": {"bonded": "C to 1 Si and 2 Ti; N to 1 Ti", "bonds_to_the_slab_Å": {"C1–Si(s)": [1.88], "C1–Ti(s)": [2.25, 2.31], "N3–Ti(s)": [2.16]}, "own_bonds_Å": {"C1–H2": 1.12, "C1–N3": 1.45, "N3–H4": 1.02, "N3–H5": 1.02}, "bader_charge_e": -1.08, "bader_charges_e": {"C1": -0.79, "H2": 0.02, "N3": -1.08, "H4": 0.39, "H5": 0.38}, "work_function_eV": {"clean": 4.59, "with_it": 3.85}, "d_band_centre_of_the_bonded_atoms_when_clean_eV": 1.05, "largest_move_of_a_slab_atom_Å": 0.24, "wavenumbers_cm-1": "151 255 342 390 543 559 647 810 1055 1098 1202 1560 2754 3347 3432", "poses_and_their_eV_above_it_on_the_structures_mesh": [["C to 1 Si and 2 Ti; N to 1 Ti", 0.0], ["C to 1 Si and 2 Ti; N to 1 Ti", 0.24], ["C to 1 Si and 2 Ti; H to 1 Ti; N to 1 Ti", 0.37]], "structure_Å": "C1 0.00 0.00 0.98; H2 0.83 -0.64 1.37; N3 -1.24 -0.07 1.72; H4 -1.45 -0.98 2.13; H5 -1.41 0.68 2.39; Ti(s) 0.95 -1.12 -0.80; Ti(s) -1.80 0.11 -0.35; Si(s) 0.35 1.62 0.10"}, "run_times": ["a search for a fragment's poses with the learned potential PET-MAD (69 atoms): 128 s on 16 vCPUs (AMD EPYC).", "relaxations with a learned potential, and not DFT (69 atoms): 5 s on one shared H100.", "rev-vdW-DF2 relaxation of a slab, 4 runs (64 to 69 atoms): 50 to 77 s each on 16 vCPUs (AMD EPYC, Intel Xeon).", "rev-vdW-DF2 single point on a slab, with a search for lower electronic states, 3 runs (64 to 69 atoms): 60 to 419 s each on 16 vCPUs (AMD EPYC, Intel Xeon).", "r²SCAN+rVV10 single point on a slab, with a search for lower electronic states, 2 runs (64 to 69 atoms): 198 to 346 s each on 16 vCPUs (Intel Xeon).", "optB88-vdW single point on a slab, with a search for lower electronic states, 2 runs (64 to 69 atoms): 64 to 72 s each on 16 vCPUs (Intel Xeon).", "RPBE single point on a slab, with a search for lower electronic states, 2 runs (64 to 69 atoms): 32 to 52 s each on 16 vCPUs (Intel Xeon).", "rev-vdW-DF2 force constants of an adsorbate by finite differences in the DFT code (69 atoms): 410 s on 16 vCPUs (Intel Xeon)."]}